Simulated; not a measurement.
{"formula": "CeMoO4Cl", "space_group": "Pc", "property": "relaxed structure and ground state", "method": {"name": "SCAN", "program": "VASP 6.6.1", "in_general": "The crystal is relaxed with density functional theory in VASP, a plane-wave PAW code, using SCAN, a meta-GGA functional, with spin. DFT starts from a learned potential's guess (PET-MAD or PET-OMat) where that lies near the starting structure, and from the starting structure too where the guess goes far. A few collinear magnetic orders are tried wherever a moment survives, and the relaxation keeps the starting symmetry unless such an order lowers it. All this is at 0 K, for perfectly ordered crystals, without zero-point energy, spin–orbit coupling, a Hubbard U or long-range dispersion forces. VASP gives the energies, forces and stresses, and our own optimiser moves the atoms and the cell, with the stress corrected for the finite cutoff."}, "notes": ["Ce's 4f electrons are in the valence. Functionals often place such levels poorly, and we haven't tested SCAN on them."], "caution": "Some of these results are doubtful; see the notes after them.", "values": {"volume_Å3_per_atom": 15.6, "density_g_per_cm3": 5.1, "formation_energy_eV_per_atom": -2.743, "band_gap_eV": 0.44, "least_direct_gap_eV": 0.45, "magnetic_order": "ferromagnetic", "net_spin_moment_μB_per_formula_unit": 1.0, "largest_atomic_spin_moment_μB": 0.9}, "structure": {"cell": {"a": 9.566, "b": 5.823, "c": 7.841, "beta": 90.12}, "sites": [["Ce", "2a", 0, 0.0539, 0], ["Ce", "2a", 0.4195, 0.4452, 0.2466], ["Mo", "2a", 0.5658, 0.0016, 0.0306], ["Mo", "2a", 0.8535, 0.4947, 0.783], ["O", "2a", 0.4736, 0.2706, 0.5276], ["O", "2a", 0.4801, 0.2621, 0.9632], ["O", "2a", 0.5521, 0.0705, 0.2517], ["O", "2a", 0.6739, 0.5068, 0.2462], ["O", "2a", 0.7453, 0.0162, 0.4973], ["O", "2a", 0.8675, 0.4286, 0.0047], ["O", "2a", 0.9395, 0.2282, 0.2798], ["O", "2a", 0.945, 0.2381, 0.7183], ["Cl", "2a", 0.1884, 0.4843, 0.9962], ["Cl", "2a", 0.2312, 0.011, 0.2496]], "relaxed_in": "SCAN", "starting_structure": "a measured one from the Crystallography Open Database", "before_relaxation": {"space_group": "Pc", "cell": {"a": 9.551, "b": 5.793, "c": 7.95, "beta": 90.01}, "sites": [["Ce", "2a", 0, 0.0497, 0], ["Ce", "2a", 0.414, 0.4504, 0.2494], ["Mo", "2a", 0.5642, 0.002, 0.0349], ["Mo", "2a", 0.8492, 0.4941, 0.7833], ["O", "2a", 0.4694, 0.2714, 0.5238], ["O", "2a", 0.4751, 0.2634, 0.9682], ["O", "2a", 0.5465, 0.0702, 0.2514], ["O", "2a", 0.6711, 0.4984, 0.2404], ["O", "2a", 0.7446, 0.0269, 0.5009], ["O", "2a", 0.8568, 0.4391, 0.0015], ["O", "2a", 0.9351, 0.2304, 0.2746], ["O", "2a", 0.9403, 0.239, 0.7199], ["Cl", "2a", 0.1822, 0.4896, 0.9986], ["Cl", "2a", 0.2301, 0.0092, 0.2474]]}}, "measured": ["Measured at 297 K: a = 9.551 Å, b = 5.793 Å, c = 7.950 Å and β = 90.01° (Jiao et al., Dalton Transactions, 2023; COD 7714750). The relaxed volume is 0.7% smaller. In the measured cell, the relaxed fractional coordinates put every atom within 0.10 Å of its measured place."], "notes_on_the_results": {"notes": ["Relaxed CeMoO₄Cl: space group Pc, 28 atoms in the primitive cell, 15.60 Å³ per atom, 5.10 g/cm³", "Neighbours: Ce1 and Ce2 have 6 O at 2.44 to 2.53 Å and 3 Cl at 2.96 to 3.10 Å [1 more Cl at 3.76 to 3.77 Å]. Mo1 and Mo2 have 5 O (4 at 1.74 to 1.81 and 1 at 2.23 Å) [MoO₅ trigonal bipyramid]. O1, O2, O7 and O8 have 1 Mo at 1.80 to 1.81 Å and 2 Ce at 2.44 to 2.53 Å. O3 and O6 have 2 Mo (1 at 1.78 to 1.79 and 1 at 2.23 Å) (155° apart) and 1 Ce at 2.52 Å. O4 and O5 have 1 Mo at 1.74 Å and 1 Ce at 2.46 to 2.47 Å. Cl1 and Cl2 have 3 Ce at 2.96 to 3.10 Å. The shortest Ce–Mo distance is 3.38 Å, Mo–Mo 3.92 Å and Ce–Ce 3.97 Å.", "DFT ends in this structure both from the starting structure and from a learned potential's guess.", "Formation energy: −2.743 eV per atom, from fcc Ce (space group Fm-3m), bcc Mo (space group Im-3m), O₂ molecules and Cl₂ molecules.", "Magnetism: undecided, since the states that were compared may fill their orbitals differently. The results here are for the one that ends lowest, which is ferromagnetic, with a net moment of 1.00 μB per formula unit (μ₀M = 0.107 T). The moments within atomic spheres, whose radii are about 0.4 of each atom's shortest bond and so grow with it, are Ce1 0.90, Ce2 0.90 μB.", "This is the lowest state found from nine collinear starts (one more did not converge). On the structure relaxed from parallel spins, rougher runs with fewer k-points give the states these energies in meV per Ce, by the share of pairs that are opposed: all of Ce1–Ce1 at 3.97 Å, all of Ce1–Ce2 at 5.01 Å and all at 6.31 Å, −0.2; parallel, 0; all of Ce1–Ce1 at 3.97 Å, none of Ce1–Ce2 at 5.01 Å and all at 6.31 Å, +6.1. With each relaxed and with the full k-points, the best other state lies 13.2 meV per Ce higher. The list leaves out further states, from +7.9 up.", "In our runs on such 4f spins, the parallel order and the best opposed one mostly lie within a few meV, so a difference this large probably comes from another filling of the 4f orbitals. It isn't counted as a coupling of the spins, and the order is in doubt.", "Band gap (SCAN): 0.44 eV, indirect, from the zone-boundary point k = (0, 0.5, 0) to a point near k = (0.5, 0.2, 0). Both edges belong to the majority spin. The least direct gap within one spin is 0.45 eV, at a point near k = (0.5, 0.21, 0). Here k is in the reciprocal axes of the conventional cell."], "on_the_method": {"caveats": ["In our runs on such 4f spins, the parallel order and the best opposed one mostly lie within a few meV, so a difference this large probably comes from another filling of the 4f orbitals. It isn't counted as a coupling of the spins, and the order is in doubt."]}}, "run_times": {"this_calculation": ["The learned potential PET-MAD, first guess at the structure, which DFT may not use (28 atoms): 16 s on 4 vCPUs (AMD EPYC).", "VASP, SCAN single point, 3 runs (28 atoms, light settings): from 3.1 h (24 k-points) to 4.8 h (12 k-points, spin-polarised) on 4 vCPUs (AMD EPYC), summing to 12 h.", "VASP, SCAN single point, 13 runs (spin-polarised): from 27 min (28 atoms, 24 k-points, light settings) to 5.4 h (56 atoms, 12 k-points, light settings) on 16 vCPUs, summing to 30 h.", "The learned potential PET-OMat, finite-difference Hessian to precondition DFT's relaxation, 4 runs (28 atoms): 14 to 18 s each on 4 vCPUs, summing to 62 s.", "VASP, SCAN relaxation, 4 runs (28 atoms, spin-polarised): from 69 min (24 k-points, 11 steps) to 3.6 h (48 k-points, 13 steps) on 32 vCPUs, summing to 8.7 h.", "VASP, SCAN relaxation (28 atoms, 12 k-points, spin-polarised, 9 steps): 95 min on 16 vCPUs (AMD EPYC).", "VASP, SCAN single point, unfinished, 2 runs (spin-polarised): 6.0 h (28 atoms, 64 k-points) and 6.0 h (56 atoms, 12 k-points, light settings) on 16 vCPUs (AMD EPYC).", "VASP, SCAN single point with band energies, 2 runs (28 atoms, 48 k-points, spin-polarised): 3.3 h (bands at 137 k-points) and 5.1 h (bands at 172 k-points) on 16 vCPUs (AMD EPYC).", "Together these used 1152 vCPU-hours."]}}